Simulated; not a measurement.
{"formula": "Hf6RuTe2", "space_group": "P-62m", "property": "optical response and colour of a metal", "method": {"name": "r²SCAN", "program": "dft", "known_error": "In our tests on 21 metals, its reflectance near 633 nm missed the measured one by 4 percentage points in the median, but by 19 to 28 in copper, TiN and AuAl₂, and in an earlier test by 38 in VN."}, "notes": ["The spectrum is that of independent particles, without local fields or spin–orbit coupling. The free electrons' damping isn't calculated, but taken as 0.1 eV. The transitions between bands are smeared by 0.1 eV, and their lifetimes, which would smooth peaks and dips, are left out.", "A reflectance is a flat surface's at normal incidence, and the colour is that of its mirror reflection in daylight. They and ε are means over polarisations. The film is free-standing and has that mean ε, and the sunlight is AM1.5G. The sphere is far smaller than the wavelength, and a value for a range is a mean over photon energy.", "The lowest plasmon is taken as the first energy at which ε₁ rises through zero with an ε₂ under 2, or under 5 if that zero is sharp. The strongest peak of energy loss can lie far higher. Over 8 eV ε₁ often grazes zero, so the plasmon can be many eV wide, and another zero could have counted. Its energy hasn't been tested against measurement."], "values": {"unscreened_plasma_energy_of_free_electrons_eV": 3.64, "least_unscreened_plasma_energy_over_polarisations_eV": 1.96, "polarisation_of_plasmon_and_onset": "along c", "lowest_plasmon_eV": 18.96, "interband_onset_eV": null, "reflectance_percent": {"450 nm": 51, "550 nm": 52, "633 nm": 54, "650 nm": 56}, "permittivity_at_633_nm": {"ε1": 0.45, "ε2": 21}, "interband_ε2": {"0.5 eV": 35, "0.75 eV": 38, "1 eV": 31, "1.25 eV": 33, "1.5 eV": 32, "2 eV": 20, "3 eV": 16, "5 eV": 9.5}, "colour_CIELAB": {"L*": 77, "a*": -1, "b*": 1, "C*": 1}, "sunlight_absorbed_by_an_opaque_piece_percent": 43, "daylight_through_a_10_nm_film_percent": 21, "width_of_hyperbolic_range_eV": 0.0, "absorption_of_a_small_sphere_in_water_um2_per_um3": {"400 to 700 nm": 13, "700 to 1350 nm": 4.0}, "mean_interband_ε2_from_800_to_2500_nm": 34}, "structure": {"cell": {"a": 7.806, "c": 3.562}, "sites": [["Hf", "3f", 0.402, 0, 0], ["Hf", "3g", 0.7517, 0, 0.5], ["Ru", "1a", 0, 0, 0], ["Te", "2d", "1/3", "2/3", 0.5]], "relaxed_in": "r²SCAN", "starting_structure": "a calculated one from the Open Quantum Materials Database"}, "ground_state": {"method": "r²SCAN", "program": "dft", "energy_above_hull_meV_per_atom": 68, "magnetic_order": "none"}, "notes_on_the_results": {"notes": ["The free electrons' plasma energy is 3.64 eV (2.0 across c and 5.7 along c). The plasmon is given for light polarised along c, where the crystal conducts best. That polarisation's ε₁ first rises through zero at 1.13 eV, but with an ε₂ of 29 that is too damped to count as a plasmon. The lowest zero that is sharp, or has little loss, is the plasmon at 18.96 eV.", "For light polarised along c, the ε₂ of the transitions between bands is already over 1 at 0.3 eV, the lowest energy that is looked at, so no onset is given. A clear window, in which it stays under 1 just above the plasmon, is looked for only where the plasmon lies under 5 eV.", "At 633 nm, by axis, ε is 1.4 + 22i across c and −1.5 + 17i along c.", "The absorption of a small sphere of it in water has no strong, clear peak between 0.5 and 5 eV, but rises to 55 μm² per μm³ by 5 eV. The sphere's plasmon needs ε₁ near −3.5 and a small ε₂.", "From 2.32 eV to 3.82 eV, ε₁ is negative for one polarisation and positive for another, and that is the widest of several such stretches. But to count as hyperbolic it has to be larger in size than ε₂ in both, and no such range is 0.05 eV wide. Within that stretch it comes nearest at 2.43 eV, where ε is 3.0 + 21i across c and −2.9 + 20i along c."]}, "run_times": {"this_property": ["r²SCAN single point with independent-particle optics (9 atoms, 432 k-points, 193 bands, k·p interpolation between the k-points): 4.0 min on 4 vCPUs (Intel Xeon)."]}}